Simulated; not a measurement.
{"material": "amorphous Al₂O₃", "defect": "interstitial Ag", "method": "These results are calculated by density functional theory, in the hybrid HSE06 unless a key names another functional. The film is modelled by 6 periodic cells, with no surface, which were chosen from 8 for a low energy and a wide gap. First the learned potential PET-MAD-S 1.6 quenched them from the melt at about 60 K/ps, with springs to keep hot anions from pairing. r²SCAN then aged each by keeping whichever of over 100 local disturbances lowered it, and r²SCAN+rVV10 relaxed it to zero stress. Plain r²SCAN then relaxed its atoms once more. Each site is a random hollow of a cell. The film only relaxes about the defect, and isn't melted or annealed with it, so an impurity that was there during growth may be bonded otherwise. The search can move the defect by a bond or more, and to another place at each charge. Our plane-wave PAW DFT code relaxed each charge at fixed volume and spin, first in r²SCAN (500 eV) from distorted starts and from the neighbouring charges' structures, and then in HSE06 (450 eV) from the best of those, and at some sites also from the bond that two holes make in the cell with nothing added, at the k-point (¼, ¼, ¼), with Γ too for the band edges. Spin–orbit coupling and zero-point motion are left out. Charged cells have Kumagai and Oba's correction, and vertical levels that of Gake et al., both in our own code, with the film's dielectric constants from perturbation theory in r²SCAN, at Γ in one to three of its cells. A carrier that is trapped away from the defect gets a point charge of its own, even in a neutral cell. Where such a neutral has one pair and no spin, the defect's point charge is shifted by the dipole of the ions' moves. With a distant carrier the correction is rough, and can be off by more than the error stated below.", "known_error": "In our tests, mostly on vacancies, H and main-group guests in oxides and nitrides, a site's thermodynamic level in HSE06 moved by 0.05 eV in VASP at the same structures (root mean square), by 0.2 in a cell four times as large, and by 0.2 with 60% more starts, which moved a mean of six sites by 0.1. Most hardly moved, and a few by 1 eV or more. Those starts moved HSE06's vertical levels by 0.4 eV, and formation energies in both HSE06 and r²SCAN by 0.2, apart from two sites in Si₃N₄. Where we compared them, HSE06's gaps of such cells lay from about 1.5 eV under measured ones (SiO₂ and AlN) to about 1 over (Nb₂O₅), so whether a level near an edge is in a real film's gap isn't settled.", "check_against_measurements": "In HSE06, eleven vertical levels in amorphous oxides were 0.9 eV from measured absorption, photoemission and detrapping energies (root mean square), which misses our bar of 0.6, though an absorption also has the attraction that these leave out. The error in a change was 1.2 eV, against 2.1 for predicting none. HSE06's thermodynamic levels in two silicate glasses failed against redox potentials in melts: under 80% of pairs were in order, and changes were worse than predicting none. A melt compensates each charge and these cells don't, and the errors follow the defect's charge, by about 1 eV for each unit.", "definitions": "A level is the Fermi level at which two relaxed charges are equal in energy, whatever barrier lies between them. A vertical level keeps the atoms of its first charge, and has no attraction between electron and hole. Each method's edges are its own highest filled and lowest empty levels of the same cell with nothing added. They can be tail states, and they and the film's own traps can lie on the miscoordinated atoms that a fast quench leaves. U is the level at which a charge gains an electron less that at which it loses one. It is given only at sites where every carrier is on or beside the defect, and the spin on the Ag changes in both steps with no bond between anions made or broken, so its mean needn't be the difference of the mean levels. A carrier counts as spread if under about half of it lies in a sphere of 15 atoms' volume. So small a cell can't hold a shallow, hydrogen-like state. A state with no unpaired electron is spin-restricted. Each method has its own state of each charge, which is the lowest that it found before any correction, except that one with a spread carrier has to be 0.7 eV lower to count, and one with a carrier trapped elsewhere 0.5 eV. Charges that weren't tried can be lower, as the film itself can trap further carriers. A bond is any contact within 0.45 Å of the covalent radii's sum that no third atom bridges at over 80°. But two cations, or two anions, that have two N or O neighbours in common count as bonded only if they share a filled orbital near the gap. Formation energies have the Fermi level at the method's own valence edge, and exchange atoms with fcc Ag. They leave out what the glass itself gained, where undoing the defect shows a gain. If the Ag held all the change, its formal valence would be the charge. An atom's spin or share is that in its Voronoi cell. Where a state lists contacts between the film's cations, two that have an N or O neighbour in common appear only if they share a filled orbital near the gap. A real bond can be missing from that list.", "charges_tried": ["+3", "+2", "+1", "0", "−1"], "site": "3 of 6", "place_angstrom": [8.11, 7.3, 6.6], "the_host_cells_atoms_by_number_of_bonds_in_r2scan": {"Al": {"4": 24, "5": 19, "6": 1}, "O": {"2": 4, "3": 59, "4": 3}}, "structure_before_relaxing_made_from_the_r2scan_host": {"lattice_angstrom": [[10.36, -0.039, 0.271], [-0.034, 10.699, -0.003], [0.277, 0.0, 10.578]], "positions_angstrom": {"Al1": [6.64, 3.49, 2.89], "Al2": [4.87, 0.6, 7.61], "Al3": [2.27, 4.06, 1.76], "Al4": [3.29, 3.56, 9.6], "Al5": [0.26, 8.84, 6.88], "Al6": [3.86, 2.22, 3.16], "Al7": [3.17, 7.87, 3.93], "Al8": [5.97, -0.2, 2.23], "Al9": [10.06, 8.43, 10.14], "Al10": [8.07, 2.17, 9.55], "Al11": [4.71, -0.04, 4.65], "Al12": [8.14, 10.13, 8.16], "Al13": [0.46, 6.26, 5.13], "Al14": [3.46, 5.35, 4.43], "Al15": [5.37, 5.02, 0.51], "Al16": [1.55, 4.8, 7.58], "Al17": [7.13, 4.72, 5.48], "Al18": [10.1, 0.79, 10.67], "Al19": [1.89, 7.46, 0.78], "Al20": [8.29, 7.27, 4.02], "Al21": [7.85, 9.95, 4.78], "Al22": [5.95, 6.98, 3.01], "Al23": [2.87, 0.37, 9.79], "Al24": [0.23, 5.87, 2.11], "Al25": [1.54, 1.74, 7.71], "Al26": [4.91, 2.13, 0.48], "Al27": [2.73, 7.64, 8.69], "Al28": [7.89, 6.03, 0.9], "Al29": [6.01, 8.45, 6.64], "Al30": [8.56, 1.35, 2.71], "Al31": [9.77, 3.57, 4.16], "Al32": [2.48, 9.98, 6.29], "Al33": [5.62, 10.11, 9.77], "Al34": [0.95, 1.42, 2.79], "Al35": [4.57, 7.96, 0.97], "Al36": [2.71, 10.08, 2.18], "Al37": [9.54, 3.67, 7.27], "Al38": [4.51, 5.61, 7.4], "Al39": [10.14, 9.27, 2.44], "Al40": [4.81, 3.06, 5.75], "Al41": [7.15, 7.49, 9.43], "Al42": [9.93, 0.85, 5.75], "Al43": [10.46, 4.06, 10.46], "Al44": [6.22, 3.58, 8.28], "O45": [9.73, 6.1, 3.99], "O46": [8.01, 3.18, 8.09], "O47": [0.76, 10.31, 5.93], "O48": [9.71, 9.16, 8.56], "O49": [5.12, 10.07, 6.33], "O50": [7.03, 6.0, 4.34], "O51": [5.39, 2.39, 2.24], "O52": [5.5, 8.72, 2.36], "O53": [8.98, 8.91, 3.73], "O54": [2.1, 6.56, 4.51], "O55": [1.24, 0.91, 9.28], "O56": [1.8, 3.81, 10.6], "O57": [6.08, 3.57, 4.6], "O58": [1.96, 5.85, 1.54], "O59": [8.75, 4.0, 5.64], "O60": [3.99, 3.88, 0.65], "O61": [2.33, 10.07, 0.54], "O62": [8.89, 0.64, 4.27], "O63": [9.52, 5.29, 1.0], "O64": [4.83, 7.33, 7.3], "O65": [8.72, 0.54, 9.47], "O66": [9.81, 9.76, 0.74], "O67": [3.24, 9.4, 4.8], "O68": [7.5, 0.5, 1.72], "O69": [6.82, 5.84, 10.0], "O70": [4.52, 6.76, 4.11], "O71": [0.61, 4.18, 2.72], "O72": [6.48, 0.24, 8.48], "O73": [6.27, 4.9, 6.99], "O74": [6.35, -0.06, 4.04], "O75": [3.4, 4.04, 3.31], "O76": [10.36, 2.04, 7.15], "O77": [5.26, 6.37, 12.15], "O78": [8.5, 10.51, 6.46], "O79": [2.94, 0.8, 7.09], "O80": [3.82, 1.87, 9.85], "O81": [7.62, 7.09, 2.31], "O82": [2.41, 2.12, 2.14], "O83": [4.13, 1.72, 4.85], "O84": [1.13, 10.33, 2.92], "O85": [2.72, 6.01, 7.96], "O86": [10.08, 7.45, 6.29], "O87": [6.79, 4.61, 1.56], "O88": [3.88, 4.59, 5.97], "O89": [6.04, 8.53, 10.32], "O90": [5.19, 0.34, 0.63], "O91": [4.09, 0.24, 2.92], "O92": [7.08, 8.35, 5.21], "O93": [0.41, 2.14, 4.32], "O94": [2.04, 8.68, 7.39], "O95": [2.98, 8.29, 2.2], "O96": [10.09, 1.34, 1.84], "O97": [8.33, 3.04, 3.17], "O98": [6.45, 2.78, 9.97], "O99": [4.09, 10.17, 8.88], "O100": [7.21, 8.49, 7.98], "O101": [10.36, 4.52, 8.72], "O102": [8.67, 7.4, 10.3], "O103": [3.35, 7.56, -0.3], "O104": [0.7, 4.76, 6.04], "O105": [5.34, 2.32, 7.24], "O106": [2.33, 3.29, 8.04], "O107": [1.25, 7.65, 9.76], "O108": [4.68, 4.48, 8.83], "O109": [9.48, 2.62, 10.47], "O110": [10.73, 7.66, 2.03], "Ag111": [8.11, 7.3, 6.6]}}, "gap_in_hse06_ev": 5.53, "gap_in_r2scan_ev": 4.41, "levels": [{"charges": "+3/+2", "above_valence_edge_in_hse06_ev": -0.36, "below_conduction_edge_in_hse06_ev": 5.89, "above_valence_edge_in_r2scan_ev": -0.92, "notes_on_hse06": ["Here it lies below the valence edge, so charge +3 is at best metastable."]}, {"charges": "+2/+1", "above_valence_edge_in_hse06_ev": 0.47, "below_conduction_edge_in_hse06_ev": 5.05, "above_valence_edge_in_r2scan_ev": -0.24}, {"charges": "+1/0", "above_valence_edge_in_hse06_ev": 3.8, "below_conduction_edge_in_hse06_ev": 1.72, "above_valence_edge_in_r2scan_ev": 2.88}, {"charges": "0/−1", "above_valence_edge_in_hse06_ev": 4.04, "below_conduction_edge_in_hse06_ev": 1.49, "above_valence_edge_in_r2scan_ev": 3.11}], "vertical_levels": [{"from_charge": "+3", "to_charge": "+2", "above_valence_edge_in_hse06_ev": 0.95, "below_conduction_edge_in_hse06_ev": 4.58}, {"from_charge": "+2", "to_charge": "+1", "above_valence_edge_in_hse06_ev": 2.2, "below_conduction_edge_in_hse06_ev": 3.32}, {"from_charge": "+1", "to_charge": "0", "above_valence_edge_in_hse06_ev": 5.13, "below_conduction_edge_in_hse06_ev": 0.4}, {"from_charge": "0", "to_charge": "+1", "above_valence_edge_in_hse06_ev": 2.39, "below_conduction_edge_in_hse06_ev": 3.14}, {"from_charge": "0", "to_charge": "−1", "above_valence_edge_in_hse06_ev": 5.22, "below_conduction_edge_in_hse06_ev": 0.31}, {"from_charge": "−1", "to_charge": "0", "above_valence_edge_in_hse06_ev": 2.81, "below_conduction_edge_in_hse06_ev": 2.72}], "u_by_charge_in_hse06_ev": {"+2": 0.84, "+1": 3.33, "0": 0.23}, "states_in_hse06": [{"charge": "+3", "unpaired_electrons": 0, "carriers": "on or beside the defect", "formation_energy_in_r2scan_ev": 0.73, "correction_included_in_hse06_ev": 2.84, "bonds_of_the_added_Ag": "O at 1.95, O at 1.96, O at 1.96, O at 2.18 Å", "other_minima": [{"uncorrected_energy_over_this_in_hse06_ev": -0.34, "unpaired_electrons": 0, "carriers": "some trapped elsewhere in the film"}, {"uncorrected_energy_over_this_in_hse06_ev": 0.06, "unpaired_electrons": 2, "carriers": "some trapped elsewhere in the film"}], "unpaired_electrons_tried_in_either_method": [0, 2], "starts": {"HSE06": 3, "r²SCAN": 19}, "largest_force_ev_per_angstrom": 0.017, "relaxed_positions_of_atoms_that_moved_over_0.15_angstrom": {"Al2": [4.5, 0.87, 7.71], "Al15": [5.33, 4.99, 0.36], "Al20": [8.62, 7.12, 3.66], "Al22": [5.84, 7.09, 2.75], "Al24": [0.31, 5.75, 2.05], "Al25": [1.43, 1.81, 7.81], "Al28": [7.88, 5.84, 0.83], "Al29": [5.64, 8.97, 7.19], "Al35": [4.46, 8.01, 0.88], "Al41": [7.16, 7.45, 9.6], "O45": [9.96, 6.04, 3.97], "O49": [4.6, 10.26, 6.4], "O50": [7.58, 6.36, 4.87], "O53": [8.83, 8.85, 3.76], "O57": [6.11, 3.83, 4.54], "O64": [4.7, 7.52, 7.64], "O65": [8.55, 0.56, 9.5], "O70": [4.64, 6.74, 4.02], "O72": [6.35, -0.2, 8.21], "O74": [6.27, -0.18, 4.12], "O77": [5.25, 6.41, 11.95], "O79": [2.76, 0.91, 7.13], "O80": [3.87, 1.85, 9.69], "O81": [7.53, 6.76, 2.37], "O86": [10.13, 7.34, 6.46], "O92": [6.63, 8.64, 5.69], "O100": [7.37, 8.36, 8.09], "O102": [8.66, 7.39, 10.47], "Ag111": [7.95, 7.43, 6.47]}}, {"charge": "+2", "unpaired_electrons": 1, "carriers": "on or beside the defect", "lowest_of_the_charges_tried_at_fermi_levels": "below 0.47 eV", "formation_energy_in_r2scan_ev": -0.19, "correction_included_in_hse06_ev": 1.47, "bonds_of_the_added_Ag": "O at 2.09, O at 2.10, O at 2.16, O at 2.21 Å", "atoms_with_most_spin": [{"atom": "Ag111", "spin": 0.38}, {"atom": "O92", "spin": 0.38, "from_the_added_atom_angstrom": 2.1, "bonds": "Al at 1.79, Al at 1.86, Ag at 2.10 Å"}], "unpaired_electrons_tried_in_either_method": [1], "starts": {"HSE06": 1, "r²SCAN": 15}, "largest_force_ev_per_angstrom": 0.041, "relaxed_positions_of_atoms_that_moved_over_0.15_angstrom": {"Al2": [4.58, 0.81, 7.71], "Al5": [0.41, 8.89, 6.93], "Al20": [8.55, 7.1, 3.68], "Al22": [5.91, 7.09, 2.87], "Al28": [7.9, 5.86, 0.82], "Al29": [5.71, 8.91, 7.14], "Al32": [2.61, 10.05, 6.3], "Al41": [7.15, 7.46, 9.58], "O45": [9.91, 6.03, 3.96], "O49": [4.61, 10.23, 6.39], "O50": [7.36, 6.3, 4.69], "O53": [8.83, 8.83, 3.75], "O57": [6.08, 3.76, 4.55], "O64": [4.7, 7.52, 7.63], "O65": [8.55, 0.54, 9.48], "O72": [6.31, -0.16, 8.22], "O79": [2.81, 0.92, 7.16], "O81": [7.57, 6.86, 2.27], "O86": [10.26, 7.42, 6.37], "O92": [6.67, 8.71, 5.63], "O100": [7.31, 8.38, 8.1], "Ag111": [8.05, 7.35, 6.44]}}, {"charge": "+1", "unpaired_electrons": 0, "carriers": "on or beside the defect", "lowest_of_the_charges_tried_at_fermi_levels": "above 0.47 eV and below 3.80 eV", "formation_energy_in_r2scan_ev": -0.42, "correction_included_in_hse06_ev": 0.55, "bonds_of_the_added_Ag": "O at 2.25, O at 2.35, O at 2.47, Al at 2.74 Å", "unpaired_electrons_tried_in_either_method": [0, 2], "starts": {"HSE06": 2, "r²SCAN": 14}, "largest_force_ev_per_angstrom": 0.021, "relaxed_positions_of_atoms_that_moved_over_0.15_angstrom": {"Ag111": [9.07, 6.38, 8.06]}}, {"charge": "0", "unpaired_electrons": 1, "carriers": "on or beside the defect", "lowest_of_the_charges_tried_at_fermi_levels": "above 3.80 eV and below 4.04 eV", "formation_energy_in_r2scan_ev": 2.46, "bonds_of_the_added_Ag": "O at 2.30, O at 2.55, Al at 2.75, Al at 2.91, Al at 2.92 Å", "atoms_with_most_spin": [{"atom": "Ag111", "spin": 0.42}], "unpaired_electrons_tried_in_either_method": [1], "starts": {"HSE06": 1, "r²SCAN": 16}, "largest_force_ev_per_angstrom": 0.009, "relaxed_positions_of_atoms_that_moved_over_0.15_angstrom": {"O73": [6.13, 4.73, 6.89], "O86": [10.26, 7.57, 6.23], "Ag111": [8.56, 6.5, 7.35]}}, {"charge": "−1", "unpaired_electrons": 0, "carriers": "on or beside the defect", "lowest_of_the_charges_tried_at_fermi_levels": "above 4.04 eV", "formation_energy_in_r2scan_ev": 5.56, "correction_included_in_hse06_ev": -0.1, "bonds_of_the_added_Ag": "O at 2.47, Al at 2.65, Al at 2.75, Al at 2.76 Å", "unpaired_electrons_tried_in_either_method": [0], "starts": {"HSE06": 1, "r²SCAN": 12}, "largest_force_ev_per_angstrom": 0.021, "relaxed_positions_of_atoms_that_moved_over_0.15_angstrom": {"Al5": [0.33, 9.0, 6.89], "Al17": [7.25, 4.84, 5.55], "Al37": [9.44, 3.86, 7.24], "Al40": [4.96, 3.19, 5.81], "O47": [0.84, 10.48, 6.03], "O59": [8.75, 3.78, 5.52], "O73": [6.02, 4.61, 6.84], "O86": [10.34, 7.71, 6.1], "Ag111": [8.53, 6.46, 7.21]}}]}